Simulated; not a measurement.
{"property": "XPS core-level shifts at a defect", "host": "hafnon, HfSiO₄", "formula": "HfSiO4", "space_group": "I4_1/amd", "defect": "Si on a site of Hf next to Si on a site of Hf", "symbol": "Si_Hf–Si_Hf(-2)", "charge": -2, "series": ["Core-level shifts of the host's atoms around native defects in hafnon, HfSiO₄"], "method": "Every value is calculated by DFT, and not measured, in the plane-wave PAW program VASP 6.6.1. The cell has 180 sites, on a lattice from r²SCAN in our DFT code, with one mean-value k-point, a cutoff of 410 eV and the PAW files Hf_sv_GW, O and Si_GW. The start is the lowest state of this charge in an earlier search of many sites, shapes and spins, in r²SCAN and HSE06. Its relaxation is in the meta-GGA r²SCAN, as a closed shell. That state's bonds, charges and core levels are used to choose at most three atoms, within 5.5 Å of the defect. On that structure, r²SCAN, the screened hybrid HSE06 and the GGA PBEsol give each one's binding energy as the difference of two total energies (ΔSCF), without and with a whole core hole. Its electron leaves the cell, the valence electrons relax, and the atoms and the other core electrons are held. The hole has no spin, and there is no spin–orbit coupling. Such an energy holds a constant of the PAW file, so only its shift is given, from a reference in the same supercell. Our own code aligns each cell with the perfect one by its far atoms' core levels, and takes out the potential of a charged defect's images, as Kumagai and Oba's point charges (Phys. Rev. B 89, 195205) in the crystal's calculated static permittivity. Bader charges are from critic2, with the smooth valence density summed in the whole density's basins, so they can differ from all-electron ones. The warm-ups start from neutral atoms' density, which in a charged cell draws a harmless warning from VASP's mixer (BRMIX).", "definitions": "A positive shift is to a higher binding energy. It's that between two peaks of one sample, with one Fermi level, in the limit of few defects. A defect that moves the Fermi level also moves all the peaks together, which isn't counted. A charged defect's own potential is counted, with no screening by free carriers or by a nearby defect of the other sign. The initial-state part is from the Kohn–Sham core level in the ground state, and the screening part is the rest, which is negative where the electrons screen the hole better than at the reference. The final state is the one that an SCF with a closed shell reached, and there are no satellites, widths or intensities. Few atoms lie beside a dilute defect, so a shift doesn't show that its peak could be seen. A small v is a vacancy.", "lab_check": "This method missed its lab check, whose mark was a mean miss of 25%. On 36 shifts of a host's atom with one or two known bonds changed, r²SCAN's mean miss was 0.63 eV, or 56% of the measured shifts' mean size (59% in HSE06 and 52% in PBEsol). Of the 34 that were measured at 0.3 eV or more, it gave 33 the right sign and 1 almost no shift, but it gave the smaller shift of Si–H in silicon the wrong sign. All are lines of O, C, Si, Ge or As, so no metal's line was checked, and none was measured at a lone defect in a bulk crystal. They are of the same bond at a surface, at an interface or in a film, where its strain, screening and charge differ. Our shift was too large in 13 of the 14 where our defect was charged (mostly O–H), and too small in 15 of the 22 where it was neutral. On 6 shifts between two forms of a guest, mostly in heavily doped or implanted samples, r²SCAN's mean miss was 2.55 eV (89%), with every sign right. Most of that miss is from two shifts in SiO₂ between forms of opposite charge, which it made about 2.5 times too large.", "known_error": "In our tests in r²SCAN, a cell about twice as large moved 35 shifts at 16 charged defects by a mean 0.02 eV (1.5% of their mean size) and at most 0.08, and 12 shifts at 6 neutral ones by a mean 0.04 eV (6%) and at most 0.15, at a deep defect in silicon. A cutoff of 600 eV with harder PAW files for the light elements moved 20 shifts by a mean 0.01 eV (0.7%). Like atoms' core levels in the perfect cells differ by up to 0.04 eV, and mostly by under 0.01, so a shift of under 0.1 eV means little. Searching 61 defects again, with three times the random moves, found a lower state at 7 of their 183 stable charges (4%).", "notes": ["In our tests on a few gas molecules, the frozen core of this PAW file for Si made Si 2p shifts about 10% larger than all-electron ΔSCF's in PySCF with bonds to F or Cl, and about 20% with bonds to O."], "lines": [{"line": "Si 2p", "atom": "Si2", "which": "part of the defect itself, on no site of Si's own or sharing one", "neighbours_in_r²SCAN": "3 O at 1.70 to 1.77 Å and 1 Si at 2.36 Å", "Bader_charge_in_r²SCAN_e": 1.83, "against": "the line of Si in the perfect crystal", "shift_eV": {"r²SCAN": -0.58, "HSE06": -0.5, "PBEsol": -0.49}, "agreement_between_methods": "The three methods agree on the sign. They span 0.09 eV, or 17% of their mean size.", "parts_in_r²SCAN_eV": {"initial_state": -0.33, "screening": -0.25}, "alignment_and_images_included_in_r²SCAN_eV": -0.62, "reference_sites_in_r²SCAN": [{"neighbours": "4 O at 1.62 Å", "Bader_charge_e": 3.19}]}, {"line": "O 1s", "atom": "O3", "which": "the O whose bonds the defect changes most, or one of several such, which is on or near a site of its own, 1.6 Å from the nearest part of the defect", "neighbours_in_r²SCAN": "2 Si at 1.59 to 1.62 Å", "Bader_charge_in_r²SCAN_e": -1.62, "against": "the line of O in the perfect crystal", "shift_eV": {"r²SCAN": -0.4, "HSE06": -0.44, "PBEsol": -0.39}, "agreement_between_methods": "The three methods agree on the sign. They span 0.05 eV, or 12% of their mean size.", "parts_in_r²SCAN_eV": {"initial_state": -0.79, "screening": 0.39}, "alignment_and_images_included_in_r²SCAN_eV": -0.63, "reference_sites_in_r²SCAN": [{"neighbours": "1 Si at 1.62 Å and 2 Hf at 2.12 to 2.26 Å", "Bader_charge_e": -1.48}]}, {"line": "O 1s", "atom": "O11", "which": "of the O at and around the defect, the one with the largest initial-state shift, which is on or near a site of its own, 2.2 Å from the nearest part of the defect", "neighbours_in_r²SCAN": "1 Si at 1.58 Å and 1 Hf at 2.06 Å", "Bader_charge_in_r²SCAN_e": -1.45, "against": "the line of O in the perfect crystal", "shift_eV": {"r²SCAN": -1.94, "HSE06": -1.97, "PBEsol": -1.87}, "agreement_between_methods": "The three methods agree on the sign. They span 0.10 eV, or 5% of their mean size.", "parts_in_r²SCAN_eV": {"initial_state": -1.97, "screening": 0.03}, "alignment_and_images_included_in_r²SCAN_eV": -0.59, "reference_sites_in_r²SCAN": [{"neighbours": "1 Si at 1.62 Å and 2 Hf at 2.12 to 2.26 Å", "Bader_charge_e": -1.48}]}], "structure_in_r²SCAN": {"shape": "One Si lies between the sites, with 4 O at 1.62 to 1.85 Å and 1 Si at 2.36 Å. One Si lies 0.68 Å from an 8-fold site of Hf, with 3 O at 1.70 to 1.77 Å and 1 Si at 2.36 Å. An 8-fold site of Hf is empty, 2.29 Å from the Si and 4.08 Å from the Si. Those two atoms are 2.36 Å apart.", "largest_force_eV_per_Å": 0.03, "nearest_and_most_shifted_atoms": {"columns": "atom, x, y and z (Å from the defect's middle), Bader charge (e), and initial-state shift (eV; Hf 4f, O 1s and Si 2p) from its own site in the perfect crystal, or for one of the defect's own atoms from its reference", "rows": ["Si1 0.068 -0.740 -0.021 +3.09 -0.04", "Si2 1.801 0.630 -0.841 +1.83 -0.33", "O3 -0.743 -0.019 -1.231 -1.62 -0.79", "O4 0.124 -0.116 1.493 -1.61 -0.66", "O5 3.453 0.270 -1.039 -1.61 +0.57", "O6 1.597 2.223 -0.276 -1.60 +0.55", "O7 1.141 -2.086 -0.160 -1.61 +0.15", "O8 1.529 1.248 -2.480 -1.60 +0.44", "O9 -1.342 -1.895 0.323 -1.58 -0.50", "O10 -1.848 2.252 0.468 -1.45 -1.91", "O11 -4.068 0.099 1.219 -1.45 -1.97", "O12 2.717 0.183 1.396 -1.50 -0.83", "O13 -1.875 1.432 3.004 -1.45 -1.73", "O14 -1.915 -1.256 2.975 -1.44 -1.55", "O15 -3.334 0.105 -1.333 -1.46 -1.65", "O16 1.460 -1.272 -2.702 -1.49 -0.98", "Si17 -1.873 0.085 3.827 +3.20 -1.14", "Hf18 -5.130 0.122 -0.550 +2.71 -1.19", "Si19 -1.859 3.391 -0.636 +3.18 -1.06"]}, "primitive_cell_Å": ["3.2906 3.2906 2.9854", "-3.2906 -3.2906 2.9854", "3.2906 -3.2906 -2.9854"], "supercell_matrix": [[3, 1, 1], [-1, 0, 2], [-2, -3, -2]], "nearest_image_Å": 13.7}, "run_times": ["r²SCAN relaxation in VASP, with core levels and a triplet's single point (180 atoms): 1,360 s on 16 vCPUs (Intel Xeon).", "r²SCAN relaxation of the perfect cell in VASP, with core levels (180 atoms): 632 s on 16 vCPUs (AMD EPYC).", "r²SCAN single point in VASP, and its Bader charges in critic2, 2 runs (180 atoms): 389 to 473 s each on 16 vCPUs (Intel Xeon).", "r²SCAN single points without a core hole and with each, in VASP, from a semilocal warm-up, 3 runs (180 atoms): 957 to 1,181 s each on 16 vCPUs (AMD EPYC, Intel Xeon).", "HSE06 single point without a core hole, in VASP, from a semilocal warm-up, 2 runs (180 atoms): 2,396 to 2,858 s each on 16 vCPUs (AMD EPYC).", "HSE06 single point with a core hole, in VASP, from a semilocal warm-up, 5 runs (180 atoms): 2,026 to 3,312 s each on 16 vCPUs (AMD EPYC, Intel Xeon).", "PBEsol single points without a core hole and with each, in VASP, from a semilocal warm-up, 3 runs (180 atoms): 499 to 1,233 s each on 16 vCPUs (AMD EPYC, Intel Xeon).", "PBEsol single point without a core hole, in VASP, from a semilocal warm-up (180 atoms): 259 s on 16 vCPUs (AMD EPYC)."]}